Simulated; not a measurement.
{"formula": "EuNpO4", "space_group": "R-3m", "property": "magnetic ordering temperature, exchange couplings and magnons", "method": {"name": "r²SCAN+U (U = 5.4 eV on Eu and 1 eV on Np) linear response, with a classical Monte Carlo", "program": "The DFT code and UppASD 6.0.2", "known_error": "Our tests had too few crystals with such spins to give its error."}, "notes": ["The spins are turned slightly, with all the electrons free to relax, and the energy is mapped on E = −Σ J e·e over pairs of unit vectors, so a positive J favours parallel spins.", "The response is on a k-mesh of 405 points, with 72 empty bands and a smearing of 0.05 eV.", "The Curie–Weiss temperature is much rougher than an ordering temperature, and can have the wrong sign where couplings compete.", "An element's sites are numbered as they come in the structure.", "The remaining notes are on the crystal's structure and ground state.", "r²SCAN can make the volume of a compound of divalent Eu 5% too small. It also binds trivalent Eu too weakly, by about 0.6 eV for each Eu atom beyond its usual error, in our test against measurement.", "The ground state's moments on neptunium are the spins alone, without the orbital moments that spin–orbit coupling brings. The real moments on neptunium, and their order, may be quite different, or they may vanish.", "An order of f orbitals can distort a crystal far more here than it really does.", "r²SCAN+U can choose the wrong magnetic order, or give one to a crystal that really has none."], "caution": "Some of these results are doubtful; see the notes after them.", "structure": {"cell": {"a": 3.9, "c": 17.916}, "sites": [["Eu", "3a", 0, 0, 0], ["Np", "3b", 0, 0, 0.5], ["O", "6c", 0, 0, 0.1328], ["O", "6c", 0, 0, 0.3831]], "relaxed_in": "r²SCAN+U (U = 1 eV on Np)", "starting_structure": "a calculated one, made by putting other elements into a structure from the Materials Project or the Crystallography Open Database and relaxing it with the learned potential PET-OMat"}, "values": {"curie_temperature_K": null}, "ground_state": {"method": "r²SCAN+U", "program": "dft", "energy_above_hull_meV_per_atom": 0, "magnetic_order": "ferromagnetic"}, "notes_on_the_results": {"notes": ["None of the figures below is given as a value, since its Eu has the moment of the trivalent ion, whose real orbital moment cancels its spin, so that the real crystal may lack the model's spins on Eu.", "Because of the f moments of Np, none of the figures below is given as a value.", "In this calculation it is an insulator. Its spins are Eu 5.99 and Np 2.01 μB, with what they induce around them. The moment on O2 (0.10 μB) counts as induced, and not as a spin. Spin–orbit coupling is left out, and the functional describes the f moments of Np badly, so what follows may be far from the truth.", "The chief couplings in meV, each with the first atom's number of such neighbours: Eu–Np +0.84 (4 at 3.74 Å), +0.46 (2 at 3.74 Å), +0.02 (12 at 6.66 Å); Eu–Eu −0.07 (4 at 3.90 Å), −0.03 (2 at 3.90 Å); Np–Np +1.91 (4 at 3.90 Å), −1.34 (2 at 3.90 Å), +0.07 (6 at 6.38 Å).", "All of one atom's couplings add up to: Eu +4.18, Np +10.5 meV. The model fades them out between 7 and 14 Å, and each sum is of the faded ones, though the chief couplings are given whole. Pairs that the crystal's symmetry relates have different couplings in this order, which no Heisenberg model on a rigid lattice would give. One cause may be that the order strains the cell, so that the pairs' lengths differ from those listed by up to 0.08 Å. The couplings are therefore averaged for all but the magnons, and then add up to: Eu +4.18, Np +10.5 meV.", "In the model this order is stable against every small turn, so no spiral, canting or other order lies lower.", "In a classical Monte Carlo (UppASD) it orders at 26 K, against 32 K in mean field. The Curie–Weiss temperature is +12 K for these classical spins.", "Magnons, by UppASD's linear spin-wave theory without anisotropy: their band is 21 meV wide, and the stiffness D of ħω = Dq² is 9.1 meV Å², the geometric mean of three principal values that run from 3.6 to 17. That is an exchange stiffness A of 0.37 pJ/m.", "In our tests this response put near neighbours' couplings up to about 4 meV too far in favour of the order that it started from. With couplings as weak as these, that can decide whether the order is stable, and raise its temperature and its magnons' energies and speeds.", "The remaining notes are on the crystal's structure and ground state.", "Its Eu has a moment of about 6 μB, which marks it as trivalent, or nearly so. The real trivalent ion has no moment in its ground state, since its orbital moment, which is left out here, cancels its spin. r²SCAN+U also puts its one empty majority-spin 4f level at or just above the Fermi level, which closes any real gap or makes it far too narrow.", "The gap depends on the magnetic order: on the k-points of the final runs in r²SCAN+U, an order with opposed spins at +4.3 meV per Eu or Np atom has a gap of about 0.3 eV, where the given order has none.", "An order of the f orbitals strains the crystal by up to 1.4% and shifts atoms by up to 0.02 Å, which is averaged out in the structure that is given.", "r²SCAN puts europium's filled 4f states too high, which often closes a gap, and then makes its magnetic order unreliable. In that functional the crystal's electrons nearly fill whole bands, so the real one may well be a semiconductor.", "Spin–orbit coupling takes the ground state's density of states at the Fermi level from 0.21 to 0.26 per eV per atom."]}, "run_times": {"this_property": ["r²SCAN+U single point (6 atoms, 192 k-points, spin-polarised, light settings): 48 s on 4 vCPUs (Intel Xeon).", "r²SCAN+U single point with exchange couplings (6 atoms, 405 k-points, spin-polarised): 3.5 min on 16 vCPUs (AMD EPYC).", "UppASD, classical Heisenberg Monte Carlo temperature scan with the model's ground state and spin waves (2 spins and 304 couplings per cell, supercells of some thousands of spins): 23 s on 16 vCPUs (AMD EPYC).", "Together these used 65 vCPU-minutes."]}}